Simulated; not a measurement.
{"formula": "CrPt9Al2", "space_group": "P4/mmm", "property": "electric field gradients and quadrupole couplings", "method": {"name": "r²SCAN", "program": "dft", "known_error": "These runs use the DFT code's usual PAW data, as the ground state did."}, "notes": ["The gradients are for atoms at rest. Vzz is the tensor's principal value of largest size. A coupling is the size of eQVzz/h, for the isotope's tabulated quadrupole moment Q (Stone, IAEA, INDC(NDS)-0833, 2021). A site's number counts its element's sites in the structure's order.", "Spin–orbit coupling is left out, which can move the gradients at and beside Pt. In our tests it moved some heavy elements' by next to nothing, and Bi's in Bi₂Se₃ by over half.", "The gradients are those of the magnetic state, whose order, uneven filling of the orbitals or slight distortion can give a site a gradient or an asymmetry that the structure's symmetry forbids. Where it makes a site's atoms differ, the largest is given. An NQR line leaves out the hyperfine field of that order, which would split it.", "The remaining notes are on the crystal's structure and ground state.", "r²SCAN puts the magnetic metals Cr, Fe and Co too low in energy beside many of their compounds, so one that has been made can seem unstable, most of all where that element is among its competing phases.", "A non-collinear magnetic order, of which none was calculated, may be lower.", "r²SCAN can give a metal moments that are too large, or that the real one lacks, and can choose the wrong order."], "caution": "Some of these results are doubtful; see the notes after them.", "values": {"sites": {"Cr": {"Vzz_1e21_V_per_m2": null}, "Pt1": {"Vzz_1e21_V_per_m2": -5.25, "asymmetry": 0.0, "Vzz_axis": "along c"}, "Pt2": {"Vzz_1e21_V_per_m2": -12.5, "asymmetry": 0.16, "Vzz_axis": "at right angles to c"}, "Pt3": {"Vzz_1e21_V_per_m2": -9.72, "asymmetry": 0.0, "Vzz_axis": "along c"}, "Pt4": {"Vzz_1e21_V_per_m2": -6.48, "asymmetry": 0.09, "Vzz_axis": "at right angles to c"}, "Al": {"Vzz_1e21_V_per_m2": -0.07, "asymmetry": 0.0, "isotope": "27Al", "quadrupole_coupling_size_MHz": 0.248, "highest_NQR_line_MHz": 0.074}}}, "structure": {"cell": {"a": 3.894, "c": 11.678}, "sites": [["Cr", "1a", 0, 0, 0], ["Pt", "1c", 0.5, 0.5, 0], ["Pt", "2e", 0, 0.5, 0.5], ["Pt", "2h", 0.5, 0.5, 0.3342], ["Pt", "4i", 0, 0.5, 0.1681], ["Al", "2g", 0, 0, 0.3339]], "relaxed_in": "r²SCAN", "starting_structure": "a calculated one from the Alexandria database"}, "ground_state": {"method": "r²SCAN", "program": "dft", "energy_above_hull_meV_per_atom": 17, "magnetic_order": "antiferromagnetic"}, "notes_on_the_results": {"notes": ["In 10²¹ V/m², Vzz comes out as −0.37 (asymmetry 0.00) at Cr. That isn't given as a value, since it changes much with the k-points.", "By Löwdin's projections in the DFT code, Pt2's d orbitals hold 8.97 electrons, and dxy + dx²−y² − (dxz + dyz)/2 − dz² is +0.05, with z along the axis of Vzz; Pt3's d orbitals hold 8.96 electrons, and dxy + dx²−y² − (dxz + dyz)/2 − dz² is +0.06, with z along the axis of Vzz; Pt4's d orbitals hold 8.97 electrons, and dxy + dx²−y² − (dxz + dyz)/2 − dz² is +0.06, with z along the axis of Vzz. These counts move charge from anions to cations, so they compare only between sites with like neighbours, and to about 0.03 electron. A positive imbalance makes Vzz more positive, but uneven p orbitals, which aren't counted, often outweigh it.", "The gradient at Pt1, Pt2, Pt3 and Pt4 is what is left of large parts that cancel.", "At Al, a coarser mesh of k-points may change the gradient by up to a quarter, or by 0.04 × 10²¹ V/m² where it is small.", "We haven't compared a gradient at Pt1, Pt2, Pt3 and Pt4 with measurement, so the known error doesn't cover it."]}, "run_times": {"this_property": ["r²SCAN single point with electric field gradients (24 atoms, 512 k-points, spin-polarised): 2.5 min on 16 vCPUs (Intel Xeon).", "r²SCAN single point with electric field gradients on a coarser k-mesh as a check (24 atoms, 324 k-points, spin-polarised): 2.3 min on 16 vCPUs (Intel Xeon).", "r²SCAN single point (24 atoms, 324 k-points, spin-polarised): 64 s on 16 vCPUs (AMD EPYC).", "Together these used 94 vCPU-minutes."]}}